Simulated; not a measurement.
{"formula": "Pb(OH)Br", "space_group": "Pnma", "property": "infrared spectrum", "method": {"name": "r²SCAN, from the harmonic vibrations at Γ and the Born charges", "program": "dft", "known_error": "In our tests of r²SCAN on 200 measured infrared and Raman lines of 41 crystals, half of the frequencies were within 1.6% and nine in ten within 7%, soft ones worst, but no intensity was compared with a measurement."}, "notes": ["By symmetry, the optical modes are 8Ag + 4B1g + 8B2g + 4B3g, seen in Raman spectra alone; 7B1u + 3B2u + 7B3u, seen in infrared spectra alone; and 4Au, seen in neither.", "Only a few kinds of bond are examined in naming a mode's motion, so it may also stretch others.", "The lines are at their harmonic, transverse frequencies. Stability away from Γ wasn't calculated. Intensities are areas, averaged over directions and for a mole of the formula as it's written. A relative one has the largest as 100, and is null where symmetry forbids the line. Brackets give the direction of the field that is absorbed. Only the main shares of the kinetic energy are given.", "Harmonic stretches of bonds to H lie several per cent above the real ones.", "The values leave out spin–orbit coupling.", "The remaining notes are on the crystal's structure and ground state.", "The gap in r²SCAN is typically 20 to 30% too narrow, by our tests.", "With spin–orbit coupling a gap in r²SCAN is usually too narrow, so it needn't be nearer the real one than the gap without."], "structure": {"cell": {"a": 7.447, "b": 4.11, "c": 10.078}, "sites": [["Pb", "4c", 0.1954, 0.25, 0.0822], ["O", "4c", 0.3794, 0.25, 0.4612], ["H", "4c", 0.3018, 0.25, 0.3842], ["Br", "4c", 0.4418, 0.25, 0.8187]], "relaxed_in": "r²SCAN", "starting_structure": "a calculated one from the Materials Project"}, "values": {"infrared_active_lines": 17, "strongest_line_cm-1": 592, "its_intensity_km_per_mol": 370, "total_intensity_km_per_mol": 1576, "highest_polar_longitudinal_frequency_cm-1": 3739, "lines": [{"frequency_cm-1": 22, "symmetry": "Au", "relative_intensity": null, "raman_active": false, "kinetic_energy": "Pb 96%"}, {"frequency_cm-1": 29, "symmetry": "B1u (∥ c)", "relative_intensity": 0, "raman_active": false, "kinetic_energy": "Pb 91%"}, {"frequency_cm-1": 30, "symmetry": "Ag", "relative_intensity": null, "raman_active": true, "kinetic_energy": "Pb 91%"}, {"frequency_cm-1": 50, "symmetry": "B1g", "relative_intensity": null, "raman_active": true, "kinetic_energy": "Pb 98%"}, {"frequency_cm-1": 53, "symmetry": "B2u (∥ b)", "relative_intensity": 30, "raman_active": false, "kinetic_energy": "Br 71%, Pb 29%"}, {"frequency_cm-1": 53, "symmetry": "B3g", "relative_intensity": null, "raman_active": true, "kinetic_energy": "Pb 100%"}, {"frequency_cm-1": 56, "symmetry": "B2g", "relative_intensity": null, "raman_active": true, "kinetic_energy": "Pb 88%"}, {"frequency_cm-1": 57, "symmetry": "B3u (∥ a)", "relative_intensity": 5, "raman_active": false, "kinetic_energy": "Pb 66%, Br 30%"}, {"frequency_cm-1": 59, "symmetry": "B1g", "relative_intensity": null, "raman_active": true, "kinetic_energy": "Br 98%"}, {"frequency_cm-1": 60, "symmetry": "Au", "relative_intensity": null, "raman_active": false, "kinetic_energy": "Br 99%"}, {"frequency_cm-1": 62, "symmetry": "B1u (∥ c)", "relative_intensity": 24, "raman_active": false, "kinetic_energy": "Br 72%, Pb 28%"}, {"frequency_cm-1": 64, "symmetry": "B3g", "relative_intensity": null, "raman_active": true, "kinetic_energy": "Br 100%"}, {"frequency_cm-1": 65, "symmetry": "Ag", "relative_intensity": null, "raman_active": true, "kinetic_energy": "Br 92%"}, {"frequency_cm-1": 69, "symmetry": "Ag", "relative_intensity": null, "raman_active": true, "kinetic_energy": "Br 94%"}, {"frequency_cm-1": 75, "symmetry": "B3u (∥ a)", "relative_intensity": 13, "raman_active": false, "kinetic_energy": "Pb 54%, Br 43%"}, {"frequency_cm-1": 81, "symmetry": "B3u (∥ a)", "relative_intensity": 1, "raman_active": false, "kinetic_energy": "Br 99%"}, {"frequency_cm-1": 87, "symmetry": "B1u (∥ c)", "relative_intensity": 0, "raman_active": false, "kinetic_energy": "Br 94%"}, {"frequency_cm-1": 87, "symmetry": "B2g", "relative_intensity": null, "raman_active": true, "kinetic_energy": "Br 92%"}, {"frequency_cm-1": 107, "symmetry": "B2g", "relative_intensity": null, "raman_active": true, "kinetic_energy": "Br 68%, Pb 32%"}, {"frequency_cm-1": 107, "symmetry": "Ag", "relative_intensity": null, "raman_active": true, "kinetic_energy": "Pb 93%"}, {"frequency_cm-1": 112, "symmetry": "B2g", "relative_intensity": null, "raman_active": true, "kinetic_energy": "Pb 69%, Br 29%"}, {"frequency_cm-1": 219, "symmetry": "B2u (∥ b)", "relative_intensity": 64, "raman_active": false, "kinetic_energy": "O 86%", "motion": "shifts OH groups"}, {"frequency_cm-1": 220, "symmetry": "Au", "relative_intensity": null, "raman_active": false, "kinetic_energy": "O 88%", "motion": "shifts OH groups"}, {"frequency_cm-1": 271, "symmetry": "B2g", "relative_intensity": null, "raman_active": true, "kinetic_energy": "O 91%", "motion": "shifts OH groups"}, {"frequency_cm-1": 273, "symmetry": "Ag", "relative_intensity": null, "raman_active": true, "kinetic_energy": "O 91%", "motion": "shifts OH groups"}, {"frequency_cm-1": 277, "symmetry": "B1g", "relative_intensity": null, "raman_active": true, "kinetic_energy": "O 97%", "motion": "shifts OH groups"}, {"frequency_cm-1": 278, "symmetry": "B1u (∥ c)", "relative_intensity": 4, "raman_active": false, "kinetic_energy": "O 87%", "motion": "shifts OH groups"}, {"frequency_cm-1": 278, "symmetry": "B3g", "relative_intensity": null, "raman_active": true, "kinetic_energy": "O 97%", "motion": "shifts OH groups"}, {"frequency_cm-1": 280, "symmetry": "B3u (∥ a)", "relative_intensity": 13, "raman_active": false, "kinetic_energy": "O 87%", "motion": "shifts OH groups"}, {"frequency_cm-1": 314, "symmetry": "B1u (∥ c)", "relative_intensity": 21, "raman_active": false, "kinetic_energy": "O 85%", "motion": "shifts OH groups"}, {"frequency_cm-1": 323, "symmetry": "B3u (∥ a)", "relative_intensity": 31, "raman_active": false, "kinetic_energy": "O 83%", "motion": "shifts OH groups"}, {"frequency_cm-1": 324, "symmetry": "Ag", "relative_intensity": null, "raman_active": true, "kinetic_energy": "O 91%", "motion": "shifts OH groups"}, {"frequency_cm-1": 327, "symmetry": "B2g", "relative_intensity": null, "raman_active": true, "kinetic_energy": "O 92%", "motion": "shifts OH groups"}, {"frequency_cm-1": 592, "symmetry": "B2u (∥ b)", "relative_intensity": 100, "raman_active": false, "kinetic_energy": "H 92%", "motion": "turns OH groups"}, {"frequency_cm-1": 599, "symmetry": "Au", "relative_intensity": null, "raman_active": false, "kinetic_energy": "H 92%", "motion": "turns OH groups"}, {"frequency_cm-1": 601, "symmetry": "B1g", "relative_intensity": null, "raman_active": true, "kinetic_energy": "H 98%", "motion": "turns OH groups"}, {"frequency_cm-1": 607, "symmetry": "B3g", "relative_intensity": null, "raman_active": true, "kinetic_energy": "H 98%", "motion": "turns OH groups"}, {"frequency_cm-1": 661, "symmetry": "Ag", "relative_intensity": null, "raman_active": true, "kinetic_energy": "H 91%", "motion": "turns OH groups"}, {"frequency_cm-1": 661, "symmetry": "B3u (∥ a)", "relative_intensity": 37, "raman_active": false, "kinetic_energy": "H 89%", "motion": "turns OH groups"}, {"frequency_cm-1": 686, "symmetry": "B1u (∥ c)", "relative_intensity": 10, "raman_active": false, "kinetic_energy": "H 91%", "motion": "turns OH groups"}, {"frequency_cm-1": 692, "symmetry": "B2g", "relative_intensity": null, "raman_active": true, "kinetic_energy": "H 92%", "motion": "turns OH groups"}, {"frequency_cm-1": 3732, "symmetry": "Ag", "relative_intensity": null, "raman_active": true, "kinetic_energy": "H 94%", "motion": "stretches O–H"}, {"frequency_cm-1": 3735, "symmetry": "B1u (∥ c)", "relative_intensity": 35, "raman_active": false, "kinetic_energy": "H 94%", "motion": "stretches O–H"}, {"frequency_cm-1": 3736, "symmetry": "B2g", "relative_intensity": null, "raman_active": true, "kinetic_energy": "H 94%", "motion": "stretches O–H"}, {"frequency_cm-1": 3736, "symmetry": "B3u (∥ a)", "relative_intensity": 39, "raman_active": false, "kinetic_energy": "H 94%", "motion": "stretches O–H"}]}, "ground_state": {"method": "r²SCAN", "program": "dft", "energy_above_hull_meV_per_atom": 0, "magnetic_order": "none"}, "notes_on_the_results": {"notes": ["The Born charges, as means over directions and each element's atoms, are 3.39 for Pb, −2.03 for O, 0.39 for H and −1.75 for Br. A line's dipole needn't follow from the mean Born charges, since their principal values run from −2.61 to −1.17 for O."]}, "run_times": {"this_property": ["r²SCAN DFPT Γ-point phonons, permittivity and Born charges with their ground state (16 atoms, 36 k-points, further k-points of its own for the field's response): 32 s on 16 vCPUs (Intel Xeon).", "r²SCAN DFPT Γ-point phonons with their ground state (16 atoms, 120 k-points): 29 s on 16 vCPUs (AMD EPYC).", "Together these used 16 vCPU-minutes."]}}